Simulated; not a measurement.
{"formula": "Ba2Zn3Ge5", "space_group": "Ibam", "property": "optical response and colour of a metal", "method": {"name": "r²SCAN", "program": "dft", "known_error": "In our tests on 21 metals, its reflectance near 633 nm missed the measured one by 4 percentage points in the median, but by 19 to 28 in copper, TiN and AuAl₂, and in an earlier test by 38 in VN."}, "notes": ["The spectrum is that of independent particles, without local fields or spin–orbit coupling. The free electrons' damping isn't calculated, but taken as 0.1 eV. The transitions between bands are smeared by 0.1 eV, and their lifetimes, which would smooth peaks and dips, are left out.", "A reflectance is a flat surface's at normal incidence, and the colour is that of its mirror reflection in daylight. They and ε are means over polarisations. The film is free-standing and has that mean ε, and the sunlight is AM1.5G. The sphere is far smaller than the wavelength, and a value for a range is a mean over photon energy. The dip is the lowest clear local minimum from 390 to 750 nm, and its place is only rough.", "The lowest plasmon is taken as the first energy at which ε₁ rises through zero with an ε₂ under 2, or under 5 if that zero is sharp. The strongest peak of energy loss can lie far higher. Over 8 eV ε₁ often grazes zero, so the plasmon can be many eV wide, and another zero could have counted. Its energy hasn't been tested against measurement."], "structure": {"cell": {"a": 10.386, "b": 13.092, "c": 6.519}, "sites": [["Ba", "8j", 0.2483, 0.3746, 0], ["Zn", "4a", 0, 0, 0.25], ["Zn", "8j", 0.12, 0.6262, 0], ["Ge", "4b", 0.5, 0, 0.25], ["Ge", "8g", 0, 0.2442, 0.25], ["Ge", "8j", 0.1302, 0.1181, 0]], "relaxed_in": "r²SCAN", "starting_structure": "a calculated one from the Alexandria database"}, "values": {"unscreened_plasma_energy_of_free_electrons_eV": 4.1, "least_unscreened_plasma_energy_over_polarisations_eV": 1.81, "polarisation_of_plasmon_and_onset": "along c", "lowest_plasmon_eV": 12.31, "interband_onset_eV": null, "reflectance_percent": {"450 nm": 54, "550 nm": 52, "633 nm": 54, "650 nm": 55}, "permittivity_at_633_nm": {"ε1": 2.9, "ε2": 19}, "dip_in_reflectance": {"wavelength_nm": 540, "reflectance_percent": 51}, "interband_ε2": {"0.5 eV": 70, "0.75 eV": 38, "1 eV": 29, "1.25 eV": 21, "1.5 eV": 17, "2 eV": 19, "3 eV": 18, "5 eV": 6.9}, "colour_CIELAB": {"L*": 77, "a*": 2, "b*": -1, "C*": 2}, "sunlight_absorbed_by_an_opaque_piece_percent": 41, "daylight_through_a_10_nm_film_percent": 23, "width_of_hyperbolic_range_eV": 0.0, "absorption_of_a_small_sphere_in_water_um2_per_um3": {"400 to 700 nm": 13, "700 to 1350 nm": 4.4}, "mean_interband_ε2_from_800_to_2500_nm": 32}, "ground_state": {"method": "r²SCAN", "program": "dft", "energy_above_hull_meV_per_atom": 50, "magnetic_order": "none"}, "notes_on_the_results": {"notes": ["The free electrons' plasma energy is 4.10 eV (1.8 along a, 4.5 along b and 5.2 along c). The plasmon is given for light polarised along c, where the crystal conducts best. With the transitions between bands, the lowest plasmon lies at 12.31 eV, where that polarisation's ε₁ rises through zero and ε₂, with the free electrons' part, is 0.57.", "For light polarised along c, the ε₂ of the transitions between bands is already over 1 at 0.3 eV, the lowest energy that is looked at, so no onset is given. A clear window, in which it stays under 1 just above the plasmon, is looked for only where the plasmon lies under 5 eV.", "At 633 nm, by axis, ε is 16 + 25i along a, −1.9 + 15i along b and −5.3 + 18i along c. Depending on the polarisation, it reflects 53% along a, 52% along b and 58% along c, a contrast of 7 points by the unrounded values.", "The absorption of a small sphere of it in water has no strong, clear peak between 0.5 and 5 eV, but rises to 75 μm² per μm³ by 5 eV. The sphere's plasmon needs ε₁ near −3.5 and a small ε₂.", "From 0.45 eV to 3.04 eV, ε₁ is negative for one polarisation and positive for another. But to count as hyperbolic it has to be larger in size than ε₂ in both, and no such range is 0.05 eV wide. Within that stretch it comes nearest at 0.76 eV, where ε is 14 + 7.9i along a, −40 + 57i along b and −58 + 58i along c.", "The remaining notes are on the crystal's structure and ground state.", "By learned potentials' estimate, a mixture with Ba₄Zn₃Ge₂₀ (structure by analogy, space group Ama2), which is large and not calculated here, lies about 4 meV per atom below the lowest calculated mixture of competing phases. That is too little for an estimate to count, so the energy above the hull may be too low. The estimate rests on a structure that a learned potential relaxed, and DFT didn't."]}, "run_times": {"this_property": ["r²SCAN single point with independent-particle optics (20 atoms, 192 k-points, 96-point k-mesh for the optics, 273 bands, k·p interpolation between the k-points): 2.4 min on 16 vCPUs (Intel Xeon)."]}}